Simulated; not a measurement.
{"material": "amorphous SiO₂/largely crystalline HfO₂ with an oxide layer of 75% W and 25% Yb", "family": "dipole layers between amorphous silica and largely crystalline hafnia", "design": {"dopant": "W", "codopant": "Yb", "share": 25}, "added_cations_1e14_per_cm2": {"W": 5.44, "Yb": 1.81}, "method": "Learned potentials made this structure. NEP89 quenched the two films, and PET-MAD relaxed them, and then, with every mass set to 25 u, melted the middle of the stack at 5000 K, held it at 3200 K for 4.5 ps, cooled it to 1400 K in 9 ps and then to 100 K, and relaxed it. r²SCAN in VASP at 420 eV (PAW, Γ point, dipole correction) then relaxed it for up to 12 steps, towards 0.12 eV/Å. Atoms tagged 0 stayed where the potentials put them, and those tagged 2 moved as one body. A threshold shift is the vacuum step of a blank, which is the same stack with a layer of HfO₂, less this stack's. The learned potential is poor for open 4f shells, so it melted Lu in place of Yb, and only the DFT relaxation tells the two apart. There Yb is trivalent, with its 4f electrons held in the core, so their levels are left out of the gap. Our DFT code has no PAW file of Eu, Gd or Yb with 4f in the core, so VASP calculated these cells. The undoped ones are our DFT code's.", "check_against_measurements": "This method missed its check: for six elements, differences between mean shifts were 0.32 V off, where 0.25 was allowed and predicting no change gives 0.44. That supports a large change's direction, and not its size. The other quantities are unchecked. No measured shift was compared for W. No measured shift was compared for Yb.", "limits": "There is no silicon channel, gate metal or fixed charge, and the layer was put at the interface by hand. The potentials have no explicit long-range electrostatics. PET-MAD's energies favour large dipoles more than r²SCAN's do, so it probably exaggerates differences between layers. The slab's free faces can set its gap. The melt's height is fixed by an assumed volume for each oxide, which the added thickness mostly repeats.", "note": "This is one small glass. Its step scatters from glass to glass by 0.6 to 1.2 V, depending on the layer, so only the mean of many is a prediction. A state's shares are of its weight inside VASP's PAW spheres, and another division would give other shares.", "zero_of_the_shifts": "The blank only adds HfO₂ to HfO₂, which should shift nothing, yet its vacuum step lies 0.26 ± 0.05 V from that of the stack with no layer, for an unknown cause. So the zero of these shifts is unsure by about that much, and those from the blank were mostly more negative than the measured ones. This layer's mean shift is negative from the blank and positive from the stack with no layer, so the calculation doesn't show which way it moves a threshold.", "threshold_shift_of_all_cells_V": {"mean": -0.183, "standard_error": 0.09, "cells": 126, "mean_from_the_stack_with_no_layer": 0.083}, "r2SCAN": {"vacuum_step_hafnia_less_silica_eV": -2.727, "slab_gap_eV": 2.193, "highest_filled_state_shares": {"Si": 0.0, "O": 0.99, "Hf": 0.0, "W": 0.0, "Yb": 0.01}, "lowest_empty_state_shares": {"Si": 0.0, "O": 0.19, "Hf": 0.09, "W": 0.72, "Yb": 0.0}, "threshold_shift_V": 0.886, "largest_force_left_eV_per_angstrom": 0.222, "dopants": {"W": {"effective_coordination_number": 4.64, "oxygen_bond_angstrom": 1.851, "share_of_its_oxygens_on_Si": 0.07, "share_of_its_oxygens_on_Hf": 0.78}, "Yb": {"effective_coordination_number": 5.23, "oxygen_bond_angstrom": 2.188, "share_of_its_oxygens_on_Si": 0.36, "share_of_its_oxygens_on_Hf": 0.64}}, "Si_O_Si_bridges": 44, "oxygens_on_one_Si": 8, "O_O_bonds": 0}, "structure_from_the_learned_potentials": {"cell_angstrom": [10.5, 10.5, 30.0], "elements": "Si O O O O Si Si O O O Si O Si O O Si Si O Si Si O O O O O O O Si O O Si O O O O O O O Si O Si Si O O Si O Si O O O O Si O O O O Si O O O Si O O Si O O Si O O Si Si Si O O O O Hf O O Hf Hf O O O O O Hf O O O O O Hf O O O Hf O O O O O O Hf O O Hf Hf Hf O O O O O Hf O O Hf Hf Hf O O Hf O O Hf O O O O Hf Hf O O Hf O Hf O Hf Hf O Hf Hf O O W W O O O O O O O Yb O O O O O O O W W O O O O W O Yb O W", "tags": "11111010010010001101010101001101001111001001101010010010000111100101101111211121121112111212112221221111212212122111111222222121212211222212222211111111111111111111111111111", "positions_angstrom": [[7.685, 2.166, 14.086], [6.259, 8.993, 12.025], [1.551, 6.739, 11.585], [8.606, 9.009, 12.94], [7.974, 3.748, 14.102], [1.683, 9.349, 5.743], [9.152, 6.842, 9.493], [3.358, 4.165, 8.339], [4.925, 0.256, 5.5], [8.262, 7.903, 10.42], [9.61, 0.079, 5.927], [5.833, 0.377, 7.967], [3.664, 1.884, 11.321], [0.012, 7.313, 8.619], [5.95, 8.423, 5.171], [5.747, 9.278, 8.237], [8.481, 2.083, 9.826], [3.397, 3.003, 12.71], [7.364, 8.308, 6.015], [6.645, 2.17, 11.309], [2.105, 6.207, 7.586], [0.578, 4.309, 12.237], [8.967, 1.576, 5.749], [8.986, 1.142, 13.96], [4.511, 8.769, 7.292], [5.288, 9.064, 9.739], [7.072, 8.589, 7.598], [4.584, 9.181, 5.698], [10.046, 1.917, 10.194], [1.891, 1.572, 11.684], [1.116, 0.447, 8.048], [5.165, 2.66, 11.062], [8.209, 4.13, 6.439], [3.106, 8.949, 5.02], [7.342, 6.689, 12.677], [3.814, 5.692, 12.397], [7.419, 0.961, 10.446], [4.278, 0.339, 11.623], [8.014, 2.541, 6.671], [8.266, 6.064, 8.34], [7.63, 8.125, 11.952], [0.682, 6.831, 7.214], [0.907, 7.991, 6.136], [10.362, 0.075, 11.943], [4.867, 9.367, 11.278], [1.533, 2.036, 8.033], [9.573, 10.245, 13.284], [8.243, 2.182, 8.243], [1.45, 4.892, 9.79], [2.145, 10.183, 7.055], [6.48, 2.259, 6.263], [0.678, 0.908, 10.831], [10.131, 0.107, 7.485], [10.202, 5.732, 6.558], [6.734, 1.766, 12.87], [7.892, 6.78, 5.846], [8.597, 5.654, 6.79], [3.987, 2.076, 7.073], [8.492, 9.428, 5.608], [9.689, 5.852, 10.646], [3.836, 4.439, 13.43], [3.57, 6.441, 9.863], [7.763, 3.271, 10.739], [5.31, 1.259, 6.704], [0.48, 10.253, 5.049], [3.352, 1.924, 9.708], [3.064, 2.584, 8.271], [1.168, 10.466, 9.602], [3.733, 8.285, 11.723], [2.675, 5.5, 8.906], [3.168, 6.812, 11.416], [0.671, 5.418, 11.116], [9.319, 5.327, 19.588], [3.817, 2.596, 21.111], [2.041, 9.248, 23.166], [4.917, 2.119, 18.893], [7.464, 9.418, 19.351], [7.173, 7.869, 20.718], [9.039, 9.248, 23.165], [3.761, 9.152, 19.531], [2.048, 6.775, 20.897], [3.791, 8.922, 24.979], [2.085, 8.055, 19.31], [9.071, 8.019, 19.012], [0.402, 0.181, 21.194], [2.036, 1.275, 22.965], [1.246, 5.288, 16.113], [0.24, 7.88, 21.056], [3.8, 5.347, 21.325], [5.54, 3.996, 23.165], [7.134, 2.549, 20.644], [9.04, 4.0, 23.168], [5.518, 6.532, 20.829], [7.021, 0.514, 17.826], [3.789, 1.229, 24.919], [0.289, 6.481, 24.93], [3.791, 10.361, 23.448], [6.974, 8.325, 17.593], [7.29, 6.48, 24.924], [2.041, 4.0, 23.164], [3.886, 7.866, 21.114], [5.546, 10.075, 19.593], [2.501, 0.343, 18.953], [5.505, 1.268, 20.794], [0.292, 3.67, 24.978], [4.93, 7.288, 18.918], [5.539, 7.776, 24.555], [0.289, 10.363, 23.45], [7.528, 4.198, 19.469], [7.288, 3.67, 24.98], [0.384, 2.765, 21.074], [0.289, 8.924, 24.978], [9.037, 1.276, 22.968], [3.662, 0.038, 21.257], [3.76, 3.968, 19.659], [3.282, 3.606, 17.496], [9.255, 2.952, 19.333], [9.044, 1.487, 20.809], [9.023, 6.859, 20.884], [9.039, 7.776, 24.556], [9.041, 6.527, 22.971], [3.791, 6.48, 24.927], [5.539, 2.524, 24.554], [5.537, 1.275, 22.969], [0.289, 1.23, 24.921], [2.063, 1.401, 20.885], [7.288, 8.921, 24.979], [8.06, 6.307, 15.584], [5.537, 6.523, 22.971], [3.112, 6.292, 16.956], [9.04, 2.525, 24.554], [2.039, 7.777, 24.559], [7.36, 0.135, 21.281], [7.349, 5.375, 21.277], [0.29, 5.115, 23.456], [5.541, 9.246, 23.163], [3.791, 5.114, 23.454], [7.29, 1.229, 24.926], [6.95, 5.47, 14.157], [7.29, 5.112, 23.453], [2.038, 6.527, 22.974], [2.04, 2.525, 24.551], [7.291, 10.363, 23.452], [3.79, 3.671, 24.979], [7.534, 5.813, 18.094], [4.559, 7.285, 17.078], [2.835, 1.847, 17.59], [3.984, 8.953, 17.159], [0.94, 9.346, 17.151], [0.201, 4.088, 15.15], [0.204, 9.726, 14.378], [4.341, 1.242, 16.624], [0.369, 5.349, 21.328], [5.295, 4.421, 14.075], [1.249, 3.078, 13.634], [1.92, 2.656, 19.244], [2.05, 5.165, 19.608], [0.506, 4.344, 17.884], [5.515, 6.78, 15.66], [6.886, 3.309, 17.671], [6.805, 1.79, 15.448], [10.224, 6.808, 17.007], [0.327, 4.148, 19.674], [6.104, 1.8, 17.155], [8.939, 8.734, 16.042], [2.645, 4.525, 14.558], [1.183, 7.145, 15.092], [1.633, 1.694, 16.387], [8.321, 7.108, 17.171], [5.541, 4.841, 19.548], [0.335, 9.292, 19.359], [9.088, 0.132, 19.346], [0.218, 8.52, 15.794]]}, "structure_after_r2SCAN": {"cell_angstrom": [10.5, 10.5, 30.0], "elements": "Si O O O O Si Si O O O Si O Si O O Si Si O Si Si O O O O O O O Si O O Si O O O O O O O Si O Si Si O O Si O Si O O O O Si O O O O Si O O O Si O O Si O O Si O O Si Si Si O O O O Hf O O Hf Hf O O O O O Hf O O O O O Hf O O O Hf O O O O O O Hf O O Hf Hf Hf O O O O O Hf O O Hf Hf Hf O O Hf O O Hf O O O O Hf Hf O O Hf O Hf O Hf Hf O Hf Hf O O W W O O O O O O O Yb O O O O O O O W W O O O O W O Yb O W", "tags": "11111010010010001101010101001101001111001001101010010010000111100101101111211121121112111212112221221111212212122111111222222121212211222212222211111111111111111111111111111", "positions_angstrom": [[8.19, 1.726, 13.926], [6.382, 8.794, 12.065], [1.634, 6.609, 11.679], [8.772, 8.758, 13.018], [8.364, 3.312, 13.984], [1.683, 9.349, 5.743], [9.191, 6.79, 9.491], [3.358, 4.165, 8.339], [4.925, 0.256, 5.5], [8.338, 7.838, 10.443], [9.61, 0.079, 5.927], [5.833, 0.377, 7.967], [3.87, 1.652, 11.219], [0.012, 7.313, 8.619], [5.95, 8.423, 5.171], [5.747, 9.278, 8.237], [8.628, 1.846, 9.758], [3.564, 2.802, 12.445], [7.364, 8.308, 6.015], [6.899, 1.798, 11.304], [2.105, 6.207, 7.586], [0.65, 4.191, 12.234], [8.967, 1.576, 5.749], [9.584, 0.849, 13.684], [4.511, 8.769, 7.292], [5.364, 8.956, 9.747], [7.072, 8.589, 7.598], [4.584, 9.181, 5.698], [10.17, 1.583, 10.17], [1.942, 1.289, 11.692], [1.116, 0.447, 8.048], [5.427, 2.269, 11.024], [8.209, 4.13, 6.439], [3.106, 8.949, 5.02], [7.555, 6.469, 12.66], [3.938, 5.478, 12.307], [7.605, 0.659, 10.314], [4.334, 0.107, 11.608], [8.014, 2.541, 6.671], [8.266, 6.064, 8.34], [7.767, 7.947, 11.987], [0.682, 6.831, 7.214], [0.907, 7.991, 6.136], [10.602, -0.54, 11.709], [4.99, 9.156, 11.304], [1.533, 2.036, 8.033], [9.971, 9.816, 13.16], [8.243, 2.182, 8.243], [1.472, 4.866, 9.793], [2.145, 10.183, 7.055], [6.48, 2.259, 6.263], [0.81, 0.573, 10.789], [10.131, 0.107, 7.485], [10.202, 5.732, 6.558], [7.102, 1.304, 12.831], [7.892, 6.78, 5.846], [8.597, 5.654, 6.79], [3.987, 2.076, 7.073], [8.492, 9.428, 5.608], [9.746, 5.792, 10.645], [4.152, 4.158, 13.199], [3.587, 6.411, 9.865], [7.993, 2.951, 10.828], [5.31, 1.259, 6.704], [0.48, 10.253, 5.049], [3.411, 1.905, 9.695], [3.064, 2.584, 8.271], [1.378, 10.302, 9.5], [3.879, 8.088, 11.82], [2.675, 5.5, 8.906], [3.245, 6.665, 11.446], [0.713, 5.339, 11.141], [10.433, 4.514, 19.402], [4.917, 1.722, 20.95], [3.176, 8.338, 22.962], [6.044, 1.248, 18.792], [8.535, 8.613, 19.212], [8.192, 7.002, 20.542], [10.174, 8.338, 22.96], [4.822, 8.358, 19.415], [3.158, 5.925, 20.718], [4.926, 8.012, 24.774], [3.171, 7.268, 19.193], [10.059, 7.223, 18.888], [1.532, -0.722, 21.019], [3.172, 0.365, 22.76], [1.821, 4.712, 15.939], [1.311, 6.955, 20.842], [4.911, 4.48, 21.163], [6.675, 3.086, 22.96], [8.272, 1.668, 20.489], [10.176, 3.09, 22.963], [6.61, 5.653, 20.653], [8.116, -0.367, 17.623], [4.925, 0.319, 24.714], [1.424, 5.571, 24.725], [4.927, 9.451, 23.244], [7.805, 7.47, 17.596], [8.425, 5.57, 24.72], [3.176, 3.09, 22.958], [5.013, 7.002, 20.941], [6.621, 9.232, 19.457], [3.541, -0.474, 18.826], [6.626, 0.423, 20.646], [1.428, 2.76, 24.773], [5.788, 6.218, 18.722], [6.675, 6.865, 24.35], [1.424, 9.453, 23.244], [8.66, 3.34, 19.296], [8.424, 2.76, 24.775], [1.488, 1.863, 20.914], [1.424, 8.013, 24.773], [10.173, 0.366, 22.763], [4.766, -0.824, 21.095], [4.877, 3.117, 19.516], [4.516, 2.741, 17.382], [10.382, 2.117, 19.182], [10.163, 0.641, 20.635], [10.058, 6.02, 20.68], [10.174, 6.866, 24.351], [10.176, 5.617, 22.766], [4.926, 5.57, 24.722], [6.674, 1.614, 24.35], [6.673, 0.365, 22.764], [1.425, 0.32, 24.716], [3.153, 0.55, 20.709], [8.423, 8.011, 24.774], [8.716, 5.702, 15.378], [6.673, 5.613, 22.766], [3.727, 5.597, 16.793], [10.175, 1.614, 24.349], [3.174, 6.867, 24.354], [8.474, -0.75, 21.106], [8.484, 4.515, 21.103], [1.426, 4.205, 23.251], [6.676, 8.336, 22.958], [4.926, 4.203, 23.249], [8.426, 0.318, 24.721], [7.358, 5.049, 13.972], [8.426, 4.202, 23.248], [3.174, 5.617, 22.769], [3.175, 1.614, 24.346], [8.426, 9.452, 23.247], [4.925, 2.76, 24.774], [8.568, 4.958, 17.966], [5.253, 6.46, 16.974], [3.869, 1.031, 17.438], [4.892, 8.189, 17.162], [1.808, 8.679, 16.915], [0.638, 3.518, 15.149], [0.649, 9.25, 14.19], [5.345, 0.282, 16.57], [1.526, 4.43, 21.145], [5.681, 4.084, 13.641], [1.466, 2.771, 13.369], [3.021, 1.865, 19.104], [3.201, 4.356, 19.425], [1.604, 3.567, 17.712], [6.21, 6.006, 15.52], [8.007, 2.423, 17.584], [7.555, 1.118, 15.32], [11.045, 6.168, 16.808], [1.45, 3.307, 19.498], [7.111, 0.947, 17.096], [9.677, 8.088, 16.023], [3.073, 4.089, 14.422], [1.81, 6.604, 14.79], [2.624, 0.972, 16.266], [9.136, 6.342, 16.989], [6.674, 3.924, 19.458], [1.381, 8.43, 19.161], [10.179, -0.683, 19.184], [0.927, 7.982, 15.547]]}, "run_times": ["melt and quench of 2 cells with the learned potential PET-MAD, 64 runs (173 atoms): 2,274 to 6,916 s each on 4 vCPUs (AMD EPYC, Intel Xeon).", "r²SCAN relaxation in VASP, 128 runs (173 atoms): 1,358 to 14,206 s each on 16 vCPUs (AMD EPYC, Intel Xeon).", "HSE06 single point in VASP, 4 runs (173 atoms): 2,264 to 3,886 s each on 16 vCPUs (AMD EPYC, Intel Xeon)."]}